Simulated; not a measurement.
{"formula": "ScRhPdGa", "space_group": "I-4m2", "property": "relaxed structure and formation energy", "method": {"name": "r²SCAN", "program": "dft", "known_error": "On alloys and other crystals with few anions or none in our tests, it missed measured formation enthalpies by 0.05 eV per atom and volumes by 1.5% on average. Its competing phases and elements may have used any of our builds. Put on one zero, their energies agreed within 0.13 meV per atom in nine of ten, but about one magnetic run in fifty ended in another state."}, "notes": ["A learned potential took the relaxation's first steps, and DFT finished it. No distortion of lower symmetry was looked for, except any that an order of spins or orbitals brings, so the crystal may be unstable against one.", "The hull is built from a list of measured and predicted phases of these elements, in the same method. Most of those were relaxed by a learned potential and then loosely by DFT, which in a few left the potential's cell as it was.", "In our tests the cohesive energies of 22 transition metals missed by 0.4 eV per atom on average, and a compound carries its elements' errors in proportion.", "The states at the Fermi level are averaged over about 0.1 eV.", "The formation energy is relative to hcp Sc (ferromagnetic in r²SCAN, unlike the real metal; the moments lower that metal by about 40 meV per Sc atom), fcc Rh, fcc Pd (ferromagnetic in r²SCAN, unlike the real metal; the moments lower that metal by about 10 meV per Pd atom) and α-Ga.", "Our list of phases has no other structure of this formula, so none was compared."], "values": {"formation_energy_eV_per_atom": -0.93, "energy_above_hull_meV_per_atom": 30, "cohesive_energy_eV_per_atom": 5.03, "band_gap_eV": 0.0, "states_at_fermi_level_per_eV_per_atom": 0.29, "unenhanced_sommerfeld_coefficient_mJ_per_K2_per_mol_of_atoms": 0.69, "density_g_per_cm3": 8.79, "volume_Å3_per_atom": 15.31, "magnetic_order": "none", "dimensions_of_bonding": 3, "is_polar": false, "nearest_neighbours_Å": {"Rh–Ga": 2.73, "Sc–Pd": 2.73, "Sc–Rh": 2.73}, "neighbours": {"Sc": "4 Rh at 2.73 Å, 4 Pd at 2.73 Å and 4 Ga at 2.96 Å [cuboctahedron]", "Rh": "4 Sc at 2.73 Å, 4 Ga at 2.73 Å and 4 Pd at 2.96 Å [cuboctahedron]", "Pd": "4 Sc at 2.73 Å, 4 Ga at 2.73 Å and 4 Rh at 2.96 Å [cuboctahedron]", "Ga": "4 Rh at 2.73 Å, 4 Pd at 2.73 Å and 4 Sc at 2.96 Å [cuboctahedron]"}, "lowest_mixture_of_other_formulas": [{"formula": "ScPd2Ga", "space_group": "Fm-3m", "share_of_atoms": 0.5, "formation_energy_eV_per_atom": -0.882, "structure_is_from": "the Materials Project"}, {"formula": "ScRh2Ga", "space_group": "Fm-3m", "share_of_atoms": 0.5, "formation_energy_eV_per_atom": -1.038, "structure_is_from": "the Materials Project"}], "energy_above_that_mixture_meV_per_atom": 30}, "structure": {"cell": {"a": 4.189, "c": 6.98}, "sites": [["Sc", "2a", 0, 0, 0], ["Rh", "2c", 0, 0.5, 0.25], ["Pd", "2d", 0, 0.5, 0.75], ["Ga", "2b", 0, 0, 0.5]], "relaxed_in": "r²SCAN", "before_relaxation": {"source": "a calculated one from the Alexandria database", "space_group": "I-4m2", "cell": {"a": 4.216, "c": 7.059}, "sites": [["Sc", "2a", 0, 0, 0], ["Rh", "2c", 0, 0.5, 0.25], ["Pd", "2d", 0, 0.5, 0.75], ["Ga", "2b", 0, 0, 0.5]]}}, "notes_on_the_results": {"notes": ["No lower state came from starting with parallel or opposed spins."]}, "run_times": {"relaxation_and_ground_state": ["The learned potential PET-MAD, first guess at the structure, which DFT may not use (4 atoms): 19 s on 4 vCPUs (AMD EPYC).", "r²SCAN single point, 8 runs: from 7 s (4 atoms, 144 k-points, spin-polarised) to 31 s (8 atoms, 300 k-points, spin-polarised, light settings) on 4 vCPUs (AMD EPYC), summing to 1.9 min.", "r²SCAN relaxation (4 atoms, 600 k-points, 7 steps): 15 s on 4 vCPUs (AMD EPYC).", "r²SCAN relaxation (4 atoms, 3,456 k-points, 4 steps): 12 s on 16 vCPUs (AMD EPYC).", "r²SCAN single point with band energies (4 atoms, 800 k-points, bands at 301 k-points): 19 s on 4 vCPUs (AMD EPYC).", "Together these used 14 vCPU-minutes."]}}